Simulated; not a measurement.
{"formula": "CsLuFeSe3", "space_group": "P2_1/m", "property": "altermagnetism and spin splitting", "method": {"name": "r²SCAN+rVV10", "program": "dft", "known_error": "Its classing of a given order agreed with a second analysis for all 137 antiferromagnets in our tests, so it is as sure as the calculated order and structure."}, "notes": ["The remaining notes are on the crystal's structure and ground state.", "r²SCAN's large moments can open a gap in a chalcogenide or pnictide of Fe, Co or Ni that is really a metal, as FeSe is, though a real gap may also be over twice as wide.", "r²SCAN+rVV10 can choose the wrong magnetic order, or give one to a crystal that really has none.", "r²SCAN puts the magnetic metals Cr, Fe and Co too low in energy beside many of their compounds, so this crystal's energy above the hull may be too high."], "values": {"is_altermagnet": false, "largest_spin_moment_within_a_sphere_μB": 3.35}, "structure": {"cell": {"a": 9.677, "b": 4.02, "c": 9.96, "beta": 112.84}, "sites": [["Cs", "2e", 0.2148, 0.25, 0.2393], ["Lu", "2e", 0.6648, 0.25, 0.1422], ["Fe", "2e", 0.0706, 0.25, 0.589], ["Se", "2e", 0.1259, 0.25, 0.8478], ["Se", "2e", 0.5268, 0.25, 0.8434], ["Se", "2e", 0.7955, 0.25, 0.4569]], "relaxed_in": "r²SCAN+rVV10", "starting_structure": "a calculated one from the Open Quantum Materials Database"}, "ground_state": {"method": "r²SCAN+rVV10", "program": "dft", "energy_above_hull_meV_per_atom": 30, "magnetic_order": "antiferromagnetic"}, "notes_on_the_results": {"notes": ["In the calculated order, spins are parallel out to 8.04 Å, and opposed in all of the Fe–Fe pairs at 9.03 Å and in all at 9.34 Å. The real crystal's pattern can be another.", "It isn't an altermagnet, since a translation takes one spin's atoms to the other's, which makes the two spins' bands the same at every k-point. None of the orders that were searched is one."]}}